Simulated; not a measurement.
{"formula": "BaLaCuSe2S", "space_group": "Cmcm", "property": "effective masses", "method": {"name": "r²SCAN+rVV10 without spin–orbit coupling or phonons, as the bare bands' conductivity masses, averaged over each edge's carriers at 300 K", "program": "The DFT code and BoltzTraP2 26.3.1", "known_error": "In our tests against HSE06 with spin–orbit coupling, r²SCAN's mean masses were 8% off for the electrons of 12 semiconductors and 13% off for the holes of nine, which were mostly too light."}, "notes": ["A carrier's mass is the harmonic mean over directions.", "The distance to the next band is the least at one k-point, among the states within 0.1 eV of the edge.", "Coordinates of k are in the reciprocal axes of the conventional cell.", "The remaining notes are on the crystal's structure and ground state.", "r²SCAN+rVV10 puts Cu's and Ag's filled d levels too high, so such a compound's gap is typically 0.6 to 1.1 eV too narrow, and can close."], "structure": {"cell": {"a": 4.225, "b": 13.765, "c": 10.831}, "sites": [["Ba", "4c", 0, 0.2652, 0.25], ["La", "4a", 0, 0, 0], ["Cu", "4c", 0, 0.5321, 0.25], ["Se", "8f", 0, 0.3573, 0.5712], ["S", "4c", 0, 0.9379, 0.25]], "relaxed_in": "r²SCAN+rVV10", "starting_structure": "a calculated one from the Open Quantum Materials Database"}, "values": {"electron_mass_mₑ": 0.59, "electron_masses_by_direction_mₑ": {"along a": 0.39, "along b": 0.68, "along c": 0.94}, "electron_density_of_states_mass_mₑ": 0.62, "effective_density_of_conduction_states_at_300_K_per_cm3": 1.2e+19, "conduction_bottom_at": "zone-boundary point k = (0, 1, 0)", "distance_to_the_next_conduction_band_eV": 0.49, "hole_mass_mₑ": 1.2, "hole_masses_by_direction_mₑ": {"along a": 0.87, "along b": 1.1, "along c": 2.5}, "hole_density_of_states_mass_mₑ": 1.4, "effective_density_of_valence_states_at_300_K_per_cm3": 4.2e+19, "valence_top_at": "Γ", "distance_to_the_next_valence_band_eV": 0.0}, "ground_state": {"method": "r²SCAN+rVV10", "program": "dft", "energy_above_hull_meV_per_atom": 2, "magnetic_order": "none"}, "run_times": {"this_property": ["r²SCAN+rVV10 single point with band energies, 6 runs (12 atoms, 48 k-points): from 9 s (bands at 42 k-points) to 30 s (bands at 248 k-points) on 16 vCPUs, summing to 1.9 min.", "BoltzTraP2, band interpolation and Boltzmann transport (12 atoms, 6 bands, 555 irreducible k-points): 14 s on 4 vCPUs (AMD EPYC).", "Together these used 31 vCPU-minutes."]}}